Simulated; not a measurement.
{"formula": "TaRu3", "space_group": "R-3m", "property": "relaxed structure and formation energy", "method": {"name": "r²SCAN", "program": "dft", "known_error": "On alloys and other crystals with few anions or none in our tests, it missed measured formation enthalpies by 0.05 eV per atom and volumes by 1.5% on average. Its competing phases and elements may have used one too. Put on one zero, their energies agreed within 0.13 meV per atom in nine of ten, but about one magnetic run in fifty ended in another state."}, "notes": ["A learned potential took the relaxation's first steps, and DFT finished it. No distortion of lower symmetry was looked for, except any that an order of spins or orbitals brings, so the crystal may be unstable against one.", "The values with spin–orbit coupling rest on a further run, with no atom moved. All the others leave it out.", "The hull is built from a list of measured and predicted phases of these elements, in the same method. Most of those were relaxed by a learned potential and then loosely by DFT, which in a few left the potential's cell as it was.", "In our tests the cohesive energies of 22 transition metals missed by 0.4 eV per atom on average, and a compound carries its elements' errors in proportion.", "The states at the Fermi level are averaged over about 0.1 eV.", "A label such as Ta1 counts that element's sites, in the structure's order.", "The formation energy is relative to bcc Ta and hcp Ru."], "caution": "Some of these results are doubtful; see the notes after them.", "values": {"formation_energy_eV_per_atom": -0.201, "energy_above_hull_meV_per_atom": 67, "cohesive_energy_eV_per_atom": 6.91, "band_gap_eV": 0.0, "states_at_fermi_level_per_eV_per_atom": 1.09, "unenhanced_sommerfeld_coefficient_mJ_per_K2_per_mol_of_atoms": 2.56, "density_g_per_cm3": 13.85, "volume_Å3_per_atom": 14.52, "magnetic_order": "none", "formation_energy_with_spin_orbit_eV_per_atom": -0.205, "band_gap_with_spin_orbit_eV": 0.0, "states_at_fermi_level_with_spin_orbit_per_eV_per_atom": 1.1, "dimensions_of_bonding": 3, "is_polar": false, "nearest_neighbours_Å": {"Ta–Ru": 2.67, "Ru–Ru": 2.68}, "neighbours": {"Ta1": "12 Ru (6 at 2.74 and 6 at 2.76 Å) [cuboctahedron]", "Ta2": "12 Ru (3 at 2.67, 3 at 2.74 and 6 at 2.76 Å) [anticuboctahedron]", "Ru1": "4 Ta (2 at 2.67 and 2 at 2.76 Å) and 8 Ru (4 at 2.74 and 4 at 2.76 Å) [cuboctahedron]", "Ru2": "8 Ru (2 at 2.68, 2 at 2.74 and 4 at 2.76 Å) and 4 Ta (2 at 2.74 and 2 at 2.76 Å) [anticuboctahedron]"}, "shortest_distances_of_other_pairs_Å": {"Ta–Ta": 3.84}, "lowest_mixture_of_other_formulas": [{"formula": "Ta3Ru5", "space_group": "Pbam", "share_of_atoms": 0.667, "formation_energy_eV_per_atom": -0.401, "structure_is_by_analogy": true}, {"formula": "Ru", "share_of_atoms": 0.333}], "energy_above_that_mixture_meV_per_atom": 67}, "structure": {"cell": {"a": 5.517, "c": 19.825}, "sites": [["Ta", "3a", 0, 0, 0], ["Ta", "6c", 0, 0, 0.2252], ["Ru", "9e", 0.5, 0, 0], ["Ru", "18h", 0.1665, 0.8335, 0.1124]], "relaxed_in": "r²SCAN", "before_relaxation": {"source": "a calculated one from the Alexandria database", "space_group": "R-3m", "cell": {"a": 5.56, "c": 19.996}, "sites": [["Ta", "3a", 0, 0, 0], ["Ta", "6c", 0, 0, 0.2251], ["Ru", "9e", 0.5, 0, 0], ["Ru", "18h", 0.1665, 0.8335, 0.1124]]}}, "notes_on_the_results": {"notes": ["Another structure of this formula, one from the Materials Project in space group Pm-3m, lies 2 meV per atom below the crystal, which counts as a tie, and has nearly the same volume.", "No lower state came from starting with parallel or opposed spins."]}, "run_times": {"relaxation_and_ground_state": ["The learned potential PET-MAD, first guess at the structure, which DFT may not use (12 atoms): 11 s on 4 vCPUs (Intel Xeon).", "r²SCAN single point, 14 runs (12 atoms): from 11 s (196 k-points, light settings) to 26 s (196 k-points, spin-polarised, light settings) on 4 vCPUs (AMD EPYC), summing to 4.6 min.", "r²SCAN single point, 6 runs (spin-polarised, light settings): from 13 s to 32 s (both of those: 12 atoms, 196 k-points) on 16 vCPUs (AMD EPYC), summing to 1.9 min.", "r²SCAN relaxation (12 atoms, 245 k-points, 6 steps): 9 s on 16 vCPUs (AMD EPYC).", "r²SCAN single point with band energies (12 atoms, 245 k-points, bands at 154 k-points): 10 s on 16 vCPUs (AMD EPYC).", "r²SCAN single point with density of states (12 atoms, 128 k-points, 1,024-point k-mesh for the density of states): 8 s on 16 vCPUs (AMD EPYC).", "r²SCAN+SOC single point with density of states (12 atoms, 128 k-points, 1,024-point k-mesh for the density of states): 25 s on 16 vCPUs (AMD EPYC).", "Together these used 64 vCPU-minutes."]}}